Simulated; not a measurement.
{"step": "chain-C6* → CCCC* + C2*", "abbreviations": {"chain-C6": "a chain of bare carbon atoms, C6"}, "face": "Mo(110)", "about": "Part of a survey of atoms and small clusters of C, B, Si and P, some with N or O, which a precursor or co-reactant might leave in the thermal atomic layer deposition of Mo on itself. The slab was cut from the crystal at rev-vdW-DF2's lattice (a = 3.149 Å), and is 6.7 Å thick, with its lowest 50% of atoms held. In rev-vdW-DF2's tests of this slab with Cl, CO and an adatom, a finer k-mesh than the energies' moved an energy of adsorption by up to 0.03 eV (1.5%), a wider cell (where the site was the same) by 0.02 eV (0.8%), and more held layers by 0.02 eV (0.9%), where the percentages are of those energies' mean size. ", "method": "Plane-wave PAW DFT in our DFT code. rev-vdW-DF2 made the structures and vibrations, from starts that learned potentials proposed, and r²SCAN+rVV10, optB88-vdW and RPBE are single points on those structures. optB88-vdW is close kin to rev-vdW-DF2, so their agreement shows little, and RPBE has no dispersion, so it binds large fragments too weakly. A star marks what is adsorbed. Each fragment is alone in its cell on a clean face, where a film that grows is crowded and rough. Energies are electronic, with no zero-point energy unless they say so. The slab is Mo64, with its lowest 32 atoms held, in a cell of 1.12 nm² by 22.5 Å, with a dipole correction. Its k-mesh is 2×2 shifted for structures and 3×3 for energies, which are extrapolated from a Gaussian smearing of 0.2 eV. Each energy had a search for lower electronic states. rev-vdW-DF2's also tested for a magnet, and the other methods have spin only where it found one. Wavenumbers are with the slab held still, so by the reduced mass the stretch of a bond to one of its atoms is too low, by up to about half where that atom is much the lighter. Reactants and products are each at their lowest found, and apart, from runs that aren't among those timed here. Atoms count as bonded within 1.22 times the sum of their covalent radii plus 0.1 Å, and hollows of different stacking aren't told apart.", "search": "The learned potential PET-MAD began 18 scans and 40 guesses with the bonds half made, and refined the lowest, which it also tried at 24 other places. Another learned potential climbed from 32 copies of the lowest tops. DFT tried 1 of the lowest paths, and a lower one may exist. Moves between sites and conformers are taken to be faster than the step. One calculator jumped between all these structures, which is the likely cause of any warning on its trajectory's energy.", "known_errors": ["Against 15 barriers of small molecules on Ru, Rh, Ir and NiAl, derived from measurements (three are those of functionals that match molecular beams, one of them RPBE), the mean absolute error was 0.41 eV (46% of the mean size) in rev-vdW-DF2, 0.50 (55%) in r²SCAN+rVV10, 0.35 (39%) in optB88-vdW and 0.16 (18%) in RPBE. On average rev-vdW-DF2 put the 7 from the gas 0.56 eV (77%) too low, the 5 splittings on the surface 0.29 eV (31%) too low and the 3 recombinations 0.28 eV (22%) too high. In rev-vdW-DF2, 29 differences between them of over 0.2 eV (0.87 on average) were 58% off, and 86% had the right sign. So rev-vdW-DF2 missed our pass mark (0.2 eV and 25%, with differences under 50% off and 85% right in sign). RPBE met it. Trends between faces are barely tested. No measured case had a halogen, a precursor or a large ligand, or was on Mo or a silicide.", "No measured case had B, Si, P, a bare cluster or a C–C scission, and the error in an energy of formation grows with each atom.", "A random 162 steps were searched again on PET-MAD alone, about three times as hard and from another seed. In rev-vdW-DF2 its top was over 0.1 eV lower (about 14% of a typical barrier) in 24, and that much higher in 11. Only 10 of the lower ones were converged saddles that lead to the products, and those were at most 0.5 eV lower.", "As a test of the program alone, VASP made r²SCAN+rVV10 single points on the same structures for 1099 steps of smaller fragments without spin. Its barriers differed from our DFT code's by a mean 0.004 eV (0.6% of their mean size), and by at most 0.03."], "outcome": "The top is a saddle that was converged on DFT's forces, with a negative curvature along its mode. DFT relaxations from its two sides gave the structures before and after it. Those could stop at 0.05 eV/Å, so either may be a shelf and no true minimum.", "top_above_the_reactants_eV": {"rev-vdW-DF2": 0.64, "r²SCAN+rVV10": 0.68, "optB88-vdW": 0.62, "RPBE": 0.64, "range": "0.06 eV, 9% of their mean size (0.06 eV without RPBE)"}, "reaction_energy_eV": {"rev-vdW-DF2": -0.87, "r²SCAN+rVV10": -0.94, "optB88-vdW": -0.94, "RPBE": -0.91, "range": "0.07 eV, 8% of their mean size (0.07 eV without RPBE)", "signs": "agree"}, "rates": {"about": "By transition-state theory, at kT/h over the highest in free energy of the top and the two sides, with no tunnelling, diffusion or count of equivalent paths. Where two fragments meet, a constant is per site, and is to be multiplied by both coverages. The adsorbate's atoms vibrate harmonically on a rigid slab, with imaginary modes and those under 50 cm⁻¹ raised to that, which understates the entropy of what is loosely bound.", "°C": [200, 300, 400], "forward": {"rev-vdW-DF2_zero_point_change_to_the_top_eV": -0.06, "rev-vdW-DF2_prefactor_over_the_top_at_300_°C_per_s": "1.4e+13", "log10_rate_constant_per_s": {"rev-vdW-DF2": [6.9, 8.0, 8.9], "r²SCAN+rVV10": [6.5, 7.7, 8.6], "optB88-vdW": [7.2, 8.3, 9.1], "RPBE": [6.9, 8.1, 8.9], "range": [0.7, 0.6, 0.5], "range_without_RPBE": [0.7, 0.6, 0.5]}}, "backward": {"rev-vdW-DF2_zero_point_change_to_the_top_eV": -0.04, "rev-vdW-DF2_prefactor_over_the_top_at_300_°C_per_s": "1.1e+13", "log10_rate_constant_per_s": {"rev-vdW-DF2": [-2.7, 0.1, 2.1], "r²SCAN+rVV10": [-3.9, -0.9, 1.2], "optB88-vdW": [-3.2, -0.3, 1.7], "RPBE": [-3.1, -0.3, 1.8], "range": [1.2, 1.0, 0.9], "range_without_RPBE": [1.2, 1.0, 0.9]}}}, "in_rev-vdW-DF2": {"apart": {"chain-C6*": "C to 3 Mo (×6)", "C2*": "C to 3 Mo (×2)", "CCCC*": "C to 3 Mo (×4)"}, "along_the_path": {"before": {"eV_against_the_top_on_the_structures_mesh": -0.65, "parting_C2–C3_Å": 1.41, "bonded": "C to 3 Mo (×6)"}, "top": {"eV_against_the_top_on_the_structures_mesh": 0.0, "parting_C2–C3_Å": 1.93, "bonded": "C to 3 Mo (×6)"}, "after": {"eV_against_the_top_on_the_structures_mesh": -0.21, "parting_C2–C3_Å": 2.43, "bonded": "C to 3 Mo (×6)"}}, "at_the_top": {"bonds_to_the_slab_Å": {"C1–Mo(s)": [2.08, 2.19, 2.2], "C2–Mo(s)": [2.13, 2.25, 2.31], "C3–Mo(s)": [2.06, 2.21, 2.3], "C4–Mo(s)": [2.25, 2.34, 2.49], "C5–Mo(s)": [2.26, 2.31, 2.45], "C6–Mo(s)": [2.06, 2.16, 2.19]}, "own_bonds_Å": {"C1–C2": 1.36, "C3–C4": 1.38, "C4–C5": 1.41, "C5–C6": 1.38}, "bader_charge_e": -3.27, "bader_charges_e": {"C1": -0.7, "C2": -0.53, "C3": -0.55, "C4": -0.38, "C5": -0.4, "C6": -0.71}, "work_function_eV": {"clean": 4.84, "with_it": 5.07}, "d_band_centre_of_the_bonded_atoms_when_clean_eV": -0.21, "largest_move_of_a_slab_atom_Å": 0.23, "wavenumbers_cm-1": "339i 261 293 321 357 393 408 413 441 457 484 498 526 533 887 1264 1316 1437", "structure_Å": "C1 0.00 0.00 1.41; C2 1.10 -0.78 1.52; C3 0.81 -2.69 1.45; C4 1.82 -3.61 1.65; C5 1.96 -5.01 1.62; C6 2.94 -5.95 1.38; Mo(s) -0.51 -1.75 0.18; Mo(s) -1.36 0.89 0.10; Mo(s) 1.47 0.86 0.03; Mo(s) 2.46 -1.72 0.17; Mo(s) 0.44 -4.33 0.01; Mo(s) 3.41 -4.27 0.06; Mo(s) 1.46 -6.86 0.09; Mo(s) 4.26 -6.88 0.10"}}, "run_times": ["a search for a fragment's poses with the learned potential PET-MAD (70 atoms): 261 s on 16 vCPUs (AMD EPYC).", "a search for a step's saddles with the learned potential PET-MAD (70 atoms): 420 s on 16 vCPUs (AMD EPYC).", "rev-vdW-DF2 search for a saddle and its ends in our DFT code, with the learned potential PET-MAD choosing the steps (70 atoms): 238 s on 16 vCPUs (AMD EPYC).", "rev-vdW-DF2 relaxation of a slab in our DFT code (64 atoms): 29 s on 16 vCPUs (AMD EPYC).", "rev-vdW-DF2 single point on a slab in our DFT code, with a search for lower electronic states, 3 runs (64 to 70 atoms): 19 to 337 s each on 16 vCPUs (AMD EPYC).", "r²SCAN+rVV10 single point on a slab in our DFT code, with a search for lower electronic states, 2 runs (64 to 70 atoms): 123 to 308 s each on 16 vCPUs (AMD EPYC, Intel Xeon).", "optB88-vdW single point on a slab in our DFT code, with a search for lower electronic states, 2 runs (64 to 70 atoms): 37 to 116 s each on 16 vCPUs (AMD EPYC, Intel Xeon).", "RPBE single point on a slab in our DFT code, with a search for lower electronic states, 2 runs (64 to 70 atoms): 32 s each on 16 vCPUs (AMD EPYC).", "searches for saddles and their ends with a learned potential, and not DFT (70 atoms): 12 s on one shared H100.", "rev-vdW-DF2 force constants of an adsorbate by finite differences in our DFT code (70 atoms): 548 s on 16 vCPUs (AMD EPYC)."]}